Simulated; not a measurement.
{"series": "Ir(CH2CHCH2)(CO)3* + O* → Ir(CO)3* + CH2CH(CH2)O* on Ir(211)", "what_changes": "the layer that covers the face", "about": "These values are gathered from the members' own records, and the series may have further members that aren't given here. A pair of members is compared in the methods that have both. The methods disagree on it if two put it in opposite orders, each by more than any stated margin, and it's otherwise too close to tell if one is within that margin. Signs are counted likewise. A percentage is null where the mean size is within the margin. Agreement between methods doesn't show that they're right.", "quantities": [{"quantity": "the top above the reactants, in eV", "methods_and_checks": ["Plane-wave PAW DFT. rev-vdW-DF2 made the structures and vibrations, from starts that learned potentials proposed, and r²SCAN+rVV10, optB88-vdW and RPBE are single points on those structures. optB88-vdW is close kin to rev-vdW-DF2, so their agreement shows little. RPBE has no dispersion, so it binds large fragments too weakly, to the slab and to each other. A star marks what is adsorbed. Energies are electronic, with no zero-point energy unless they say so. PET-MAD ran with D3 dispersion. A covered cell keeps its whole layer, and no barrier to getting through that is counted. Against 15 barriers of small molecules on Ru, Rh, Ir and NiAl, derived from measurements (three are those of functionals that match molecular beams, one of them RPBE), the mean absolute error was 0.41 eV (46% of the mean size) in rev-vdW-DF2, 0.50 (55%) in r²SCAN+rVV10, 0.35 (39%) in optB88-vdW and 0.16 (18%) in RPBE. On average rev-vdW-DF2 put the 7 from the gas 0.56 eV (77%) too low, the 5 splittings on the surface 0.29 eV (31%) too low and the 3 recombinations 0.28 eV (22%) too high. In rev-vdW-DF2, 29 differences between them of over 0.2 eV (0.87 on average) were 58% off, and 86% had the right sign. So rev-vdW-DF2 missed our pass mark (0.2 eV and 25%, with differences under 50% off and 85% right in sign). RPBE met it. Trends between faces are barely tested. No measured case had a halogen, a precursor or a large ligand, or was on Mo or a silicide. That check is of clean faces. Among spectators only two values were checked, water's binding among O on Ru and CO's barrier to burning among O on Rh (with 0.44 of a layer, against the measured 0.5), and the mean absolute error was 0.18 eV (20% of the mean size) in rev-vdW-DF2, 0.33 (37%) in r²SCAN+rVV10, 0.18 (21%) in optB88-vdW and 0.27 (30%) in RPBE. These are too few for a pass."], "members": [{"member": "none", "note": "On the lowest proposed path DFT couldn't converge this step's saddle, so the barrier is only an estimate, which may be too high or too low.", "r²SCAN+rVV10": 2.09, "optB88-vdW": 1.95, "RPBE": 2.27}, {"member": "O*, 14 in the cell, or 7.7 a nm²", "note": "The Ir–C distance is already 2.60 Å in the minimum before this saddle, which is past what counts as a bond. Its own record lists doubts.", "rev-vdW-DF2": 1.23, "r²SCAN+rVV10": 1.36, "optB88-vdW": 1.13, "RPBE": 0.99}]}]}